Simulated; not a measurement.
{"subject": "A step of wet etching: the Si–N bond of Si(OH)₂F–NHSiH₃, attacked in water by H₂F₃⁻, with 3 further water molecules", "context": "The cluster is a free molecule that stands for one site of silicon nitride, with no lattice to hold it. The etchant is met in concentrated HF. Clusters and etchants are crossed systematically, so this needn't be a workable etch, and one step's rate isn't a film's etch rate.", "cluster_smiles": "O[Si:1](O)(F)[NH:2][SiH3]", "etchant_smiles": "[F-:3].F.F", "numbered_atoms": "1 is the centre, 2 leaves it, and 3 or an atom like it attacks. Protons on N, O, S and halogens are free to move, so the names are of the starting forms.", "total_charge": -1, "method": {"search": "A learned potential (OrbMol-v2), with a correction for the solvent that we fitted to DFT, searched at random for the complexes, intermediates and saddles, with protons passing directly or by way of the other molecules. It kept only paths on which the named etchant breaks the named bond, though a water may bind the centre too, and which leave the cluster's other bonds whole. So an attack by another of the molecules, on another bond or on a capping group may be faster. Most of that search ran on a quicker network that we taught to copy the potential, which then refined the lowest. All structures are closed shells, so no path by way of radicals, or of the solid's own electrons and holes, was searched.", "structures_and_vibrations": "B3LYP-D4 in PySCF, in a C-PCM continuum of water with SMD's radii (but at least 2 Å for metals), then converged the lowest candidates, followed each saddle downhill to both its ends by relaxations in short steps, and gave the vibrations, by differences of its forces. Its basis is def2-SVP on H to F, and def2-TZVP on heavier atoms without the main groups' f functions, with diffuse functions on N, chalcogens and halogens. Every structure, vibration and energy here is from DFT or beyond. ", "energies": "Final energies are single points by PySCF, in the def2-TZVPD basis with density fitting, in SMD's continuum of water at 25 °C, with SMD18's radii for Br and I and at least 2 Å for each metal. Elements past Kr have def2's scalar-relativistic core potentials, and there is no other relativity, no spin–orbit coupling and no counterpoise correction. The second continuum is C-PCM, with 1.2 times the van der Waals radii (1.32 Å for H, and at least 2.4 Å for metals) and no surface tensions. The values in a vacuum are on the same structures. There most ions with two or more negative charges don't bind their last electrons, which only the basis holds in. CCSD(T) is a composite estimate of its basis limit in a vacuum, with ωB97M-V's solvation energy added: Hartree–Fock in quadruple zeta, MP2's correlation extrapolated from triple and quadruple zeta (both by PySCF), and Psi4's DLPNO-CCSD(T) less its local MP2 in triple zeta, with its normal cut-offs, but for a tight one on pairs and looser ones on triples. The bases are jun-cc-pV(n+d)Z for H, B to F and Al to Cl, cc-pwCVnZ for the d block, and aug-cc-pwCVnZ less its highest diffuse shell for the heavier p block, with core potentials from Cu on. The d block's outer cores and the heavier p block's d shells are correlated, and other cores are frozen. On 14 small reactions of ours, the local approximation was 0.014 eV (0.6% of their mean size) from canonical CCSD(T) on average, and at most 0.04 eV (3%), and bound every complex a little too weakly.", "charges_and_bond_orders": "Charges, Wiberg's bond orders (both in intrinsic atomic orbitals) and frontier levels are ωB97M-V's in SMD. Atoms are numbered by their lines in that point's own structure, and angles are in degrees.", "free_energies": "A free energy adds to each method's energy the zero-point and thermal terms of a rigid rotor and harmonic oscillator, with Grimme's free-rotor entropy for soft modes, at 1 mol/L. Each state is the lowest arrangement that was found for it, with no symmetry number or entropy of conformers, so values are for one bond. Changes of conformer and of hydrogen bonds, the moves of protons away from an intermediate's centre or within the reactants' and products' complexes, and a metal's uptake of water are all taken to be fast.", "barriers_and_rates": "The barrier is the largest rise in free energy along the path, from the separate reactants, their complex, or any intermediate that is reached before that rise's top. B3LYP-D4, with estimated thermal terms, judges which minima off the path are so reached. But where such a minimum seemed deep enough to raise the barrier, and its way in lay within about 30 kJ/mol of that top, ωB97M-V at 25 °C settles it for all methods. Every method's barrier is along the path that is lowest by ωB97M-V, which needn't be its own lowest. Rates are Eyring's, with no tunnelling or recrossing. The continuum is that of pure water at 25 °C at every temperature, which is a rough stand-in for a hot or concentrated bath, and its own entropy is counted in the energy. Bringing molecules together costs a gas's entropy here, so a barrier from the separate reactants probably grows too fast with temperature, by roughly 15 kJ/mol in 100 K, and these rates give no reliable activation energy."}, "known_errors": "These calculations missed their check against measurements, in every method. On 31 measured rates of molecules in water, ωB97M-V's barriers are 13 kJ/mol (17%) off on average, which is over a hundredfold in rate. It orders 49 of 53 clearly different pairs of molecules' rates rightly, but its differences are about as far off as the measured ones are large. Against 19 etch rates of Si, Ge and their compounds, each taken as one site's barrier, it's 27 kJ/mol (30%) off, and orders only 16 of 21 clear pairs rightly, so it doesn't predict selectivities. Its 22 activation energies are 30 kJ/mol (51%) too low on average. No molecule tested an oxidation, fluoride's attack on Si, or any bond of Si or Ge but Si–O, and nothing tested HfO₂, ZrO₂, a low-k film or any III–V compound but AlN. For Si–N bonds, ωB97M-V's barriers are 38 kJ/mol (40%) too low on average against six etch rates of silicon nitride, and they wrongly make it faster than silica in dilute HF. In our own tests, three new searches in place of the one, with an earlier and less thorough way of following them up, moved 102 barriers by 4 kJ/mol (6%) on average, 13 of them by over 10, and by at most 26. Converging and vibrating the structures again in a triple-zeta basis on every atom moved 21 smaller cases' barriers by 1.2 kJ/mol (1.4%) on average, and by at most 4. The forces leave out the grid's response. Adding it, on a finer grid, moved 34 structures' free energies by 0.3 kJ/mol on average (0.4% of a typical barrier), and by at most 3.", "separate_reactants": {"about": "The zero of every level is the cluster alone at 1 mol/L, and the etchant together with its waters at 1 mol/L, each in the continuum.", "cluster": {"centre": "Si2", "centre's_charge": 1.97, "centre's_neighbours": [{"atoms": "Si2–N5", "group": "NH(Si), which leaves", "length_ang": 1.689, "bond_order": 0.81, "charge": -1.22, "hydrogen_bonds_accepted": 0}, {"atoms": "Si2–O1", "group": "OH", "length_ang": 1.632, "bond_order": 0.77, "charge": -0.91, "hydrogen_bonds_accepted": 0, "angle_from_the_leaving_atom": 114}, {"atoms": "Si2–O3", "group": "OH", "length_ang": 1.63, "bond_order": 0.76, "charge": -0.91, "hydrogen_bonds_accepted": 0, "angle_from_the_leaving_atom": 106}, {"atoms": "Si2–F4", "group": "F", "length_ang": 1.616, "bond_order": 0.61, "charge": -0.59, "hydrogen_bonds_accepted": 0, "angle_from_the_leaving_atom": 113}], "highest_filled_eV": -10.157, "lowest_empty_eV": 0.668}, "etchant_with_its_waters": {"molecules": "HF₂⁻ + HF + 3 H₂O", "highest_filled_eV": -11.493}}, "mechanism": "associative: the centre takes a new group, and the bond breaks afterwards", "lowest_path_found": [{"point": "the reactants' complex", "molecules": "Si₂H₆NO₂F + HF₂⁻ + HF + 3 H₂O", "free_energy_at_25_C_kJ_per_mol": {"ωB97M-V": 3.2, "PBE0-D3(BJ)": -1.5, "r²SCAN-D4": -6.9, "LC-ωPBE-D3(BJ)": 6.2, "ωB97M-V in C-PCM": 8.7}, "energy_without_thermal_terms_by_ωB97M-V_kJ_per_mol": -58.2, "centre": "Si2", "centre's_charge": 1.94, "centre's_neighbours": [{"atoms": "Si2–N5", "group": "NH(Si), which leaves", "length_ang": 1.697, "bond_order": 0.79, "charge": -1.22, "hydrogen_bonds_accepted": 0}, {"atoms": "Si2–O1", "group": "OH", "length_ang": 1.63, "bond_order": 0.77, "charge": -0.94, "hydrogen_bonds_accepted": 0, "angle_from_the_leaving_atom": 112}, {"atoms": "Si2–O3", "group": "OH", "length_ang": 1.624, "bond_order": 0.79, "charge": -0.94, "hydrogen_bonds_accepted": 0, "angle_from_the_leaving_atom": 112}, {"atoms": "Si2–F4", "group": "F", "length_ang": 1.62, "bond_order": 0.6, "charge": -0.6, "hydrogen_bonds_accepted": 0, "angle_from_the_leaving_atom": 112}]}, {"point": "saddle 1", "what": "Between the two ends of its descents, Si2–F7 forms and H19 moves from F8 to N5.", "unstable_mode_per_cm": "158i", "that_mode_mostly_changes": ["Si2–F7"], "free_energy_at_25_C_kJ_per_mol": {"ωB97M-V": 41.4, "PBE0-D3(BJ)": 48.7, "r²SCAN-D4": 36.2, "LC-ωPBE-D3(BJ)": 51.7, "ωB97M-V in C-PCM": 51.0}, "energy_without_thermal_terms_by_ωB97M-V_kJ_per_mol": -25.8, "centre": "Si2", "centre's_charge": 1.92, "centre's_neighbours": [{"atoms": "Si2–N5", "group": "NH(Si), which leaves", "length_ang": 1.756, "bond_order": 0.67, "charge": -1.13, "hydrogen_bonds_accepted": 1}, {"atoms": "Si2–O1", "group": "OH", "length_ang": 1.64, "bond_order": 0.76, "charge": -0.91, "hydrogen_bonds_accepted": 0, "angle_from_the_leaving_atom": 119}, {"atoms": "Si2–O3", "group": "OH", "length_ang": 1.622, "bond_order": 0.8, "charge": -0.93, "hydrogen_bonds_accepted": 0, "angle_from_the_leaving_atom": 116}, {"atoms": "Si2–F4", "group": "F", "length_ang": 1.644, "bond_order": 0.56, "charge": -0.61, "hydrogen_bonds_accepted": 0, "angle_from_the_leaving_atom": 98}, {"atoms": "Si2–F7", "group": "F", "length_ang": 2.291, "bond_order": 0.17, "charge": -0.63, "hydrogen_bonds_accepted": 2, "angle_from_the_leaving_atom": 81}], "other_changing_bonds": [{"atoms": "N5–H19", "length_ang": 1.469, "bond_order": 0.28}, {"atoms": "F8–H19", "length_ang": 1.041, "bond_order": 0.53}]}, {"point": "intermediate 1", "what": "an adduct", "molecules": "Si₂H₇NO₂F₂ + HF₂⁻ + 3 H₂O", "free_energy_at_25_C_kJ_per_mol": {"ωB97M-V": -14.3, "PBE0-D3(BJ)": -6.7, "r²SCAN-D4": -17.2, "LC-ωPBE-D3(BJ)": -8.9, "ωB97M-V in C-PCM": -8.1}, "energy_without_thermal_terms_by_ωB97M-V_kJ_per_mol": -90.2, "centre": "Si2", "centre's_charge": 1.94, "centre's_neighbours": [{"atoms": "Si2–N5", "group": "NH₂(Si), which leaves", "length_ang": 1.966, "bond_order": 0.42, "charge": -0.95, "hydrogen_bonds_accepted": 0}, {"atoms": "Si2–O1", "group": "OH", "length_ang": 1.653, "bond_order": 0.71, "charge": -0.91, "hydrogen_bonds_accepted": 1, "angle_from_the_leaving_atom": 87}, {"atoms": "Si2–O3", "group": "OH", "length_ang": 1.662, "bond_order": 0.72, "charge": -0.92, "hydrogen_bonds_accepted": 0, "angle_from_the_leaving_atom": 87}, {"atoms": "Si2–F4", "group": "F", "length_ang": 1.691, "bond_order": 0.53, "charge": -0.64, "hydrogen_bonds_accepted": 0, "angle_from_the_leaving_atom": 178}, {"atoms": "Si2–F8", "group": "F", "length_ang": 1.641, "bond_order": 0.58, "charge": -0.6, "hydrogen_bonds_accepted": 0, "angle_from_the_leaving_atom": 87}]}, {"point": "saddle 2", "what": "Between the two ends of its descents, Si2–N5 breaks.", "unstable_mode_per_cm": "69i", "that_mode_mostly_changes": ["Si2–N5"], "free_energy_at_25_C_kJ_per_mol": {"ωB97M-V": -10.1, "PBE0-D3(BJ)": -0.5, "r²SCAN-D4": -15.2, "LC-ωPBE-D3(BJ)": 3.3, "ωB97M-V in C-PCM": -3.5}, "energy_without_thermal_terms_by_ωB97M-V_kJ_per_mol": -78.0, "centre": "Si2", "centre's_charge": 2.0, "centre's_neighbours": [{"atoms": "Si2–N5", "group": "NH₂(Si), which leaves", "length_ang": 2.629, "bond_order": 0.14, "charge": -0.99, "hydrogen_bonds_accepted": 0}, {"atoms": "Si2–O1", "group": "OH", "length_ang": 1.611, "bond_order": 0.81, "charge": -0.93, "hydrogen_bonds_accepted": 0, "angle_from_the_leaving_atom": 82}, {"atoms": "Si2–O3", "group": "OH", "length_ang": 1.621, "bond_order": 0.77, "charge": -0.91, "hydrogen_bonds_accepted": 1, "angle_from_the_leaving_atom": 80}, {"atoms": "Si2–F4", "group": "F", "length_ang": 1.61, "bond_order": 0.62, "charge": -0.58, "hydrogen_bonds_accepted": 0, "angle_from_the_leaving_atom": 76}, {"atoms": "Si2–F7", "group": "F", "length_ang": 1.634, "bond_order": 0.59, "charge": -0.61, "hydrogen_bonds_accepted": 0, "angle_from_the_leaving_atom": 174}]}, {"point": "the products' complex", "molecules": "SiH₂O₂F₂ + SiH₆N⁺ + 2 F⁻ + 3 H₂O", "free_energy_at_25_C_kJ_per_mol": {"ωB97M-V": -41.5, "PBE0-D3(BJ)": -39.7, "r²SCAN-D4": -51.2, "LC-ωPBE-D3(BJ)": -36.7, "ωB97M-V in C-PCM": -22.3}, "energy_without_thermal_terms_by_ωB97M-V_kJ_per_mol": -110.2, "centre": "Si2", "centre's_charge": 2.04, "centre's_neighbours": [{"atoms": "Si2–N5", "group": "NH₃(Si), which leaves", "length_ang": 4.247, "bond_order": 0, "charge": -0.81, "hydrogen_bonds_accepted": 0}, {"atoms": "Si2–O1", "group": "OH", "length_ang": 1.601, "bond_order": 0.83, "charge": -0.95, "hydrogen_bonds_accepted": 0}, {"atoms": "Si2–O3", "group": "OH", "length_ang": 1.602, "bond_order": 0.82, "charge": -0.95, "hydrogen_bonds_accepted": 1}, {"atoms": "Si2–F4", "group": "F", "length_ang": 1.612, "bond_order": 0.61, "charge": -0.58, "hydrogen_bonds_accepted": 0}, {"atoms": "Si2–F8", "group": "F", "length_ang": 1.604, "bond_order": 0.63, "charge": -0.59, "hydrogen_bonds_accepted": 0}]}], "barrier": {"at_25_C_kJ_per_mol": {"ωB97M-V": 41.4, "PBE0-D3(BJ)": 50.3, "r²SCAN-D4": 43.1, "LC-ωPBE-D3(BJ)": 51.7, "ωB97M-V in C-PCM": 51.0}, "range_over_the_methods_kJ_per_mol": 10.3, "that_range_as_percent_of_ωB97M-V's_barrier": 25, "by_ωB97M-V_it_runs": "from the separate reactants to saddle 1", "its_parts_by_ωB97M-V_kJ_per_mol": {"energy_in_a_vacuum": -59.4, "the_continuum": 33.6, "zero_point_energy": 11.7, "thermal_enthalpy": -0.1, "minus_T_times_entropy": 55.6}, "the_same_rise_by_the_structures'_B3LYP-D4_kJ_per_mol": 54.7}, "rates": [{"celsius": 25, "barrier_by_ωB97M-V_kJ_per_mol": 41.4, "log10_of_the_rate_per_second_with_1_mol_per_L_of_etchant": {"ωB97M-V": 5.5, "PBE0-D3(BJ)": 4.0, "r²SCAN-D4": 5.2, "LC-ωPBE-D3(BJ)": 3.7, "ωB97M-V in C-PCM": 3.9}, "log10_of_the_dilute_rate_constant_from_the_separate_reactants_by_ωB97M-V_L_per_mol_s": 5.5}, {"celsius": 80, "barrier_by_ωB97M-V_kJ_per_mol": 51.8, "log10_of_the_rate_per_second_with_1_mol_per_L_of_etchant": {"ωB97M-V": 5.2, "PBE0-D3(BJ)": 4.1, "r²SCAN-D4": 6.0, "LC-ωPBE-D3(BJ)": 3.7, "ωB97M-V in C-PCM": 3.8}}], "another_path": {"mechanism": "associative: the centre takes a new group, and the bond breaks afterwards", "points": ["the reactants' complex", {"point": "saddle 3", "what": "Between the two ends of its descents, Si2–F7 forms.", "unstable_mode_per_cm": "160i", "that_mode_mostly_changes": ["Si2–F7"], "free_energy_at_25_C_kJ_per_mol": {"ωB97M-V": 45.1, "PBE0-D3(BJ)": 44.7, "r²SCAN-D4": 28.3, "LC-ωPBE-D3(BJ)": 50.0, "ωB97M-V in C-PCM": 55.6}, "energy_without_thermal_terms_by_ωB97M-V_kJ_per_mol": -32.0, "centre": "Si2", "centre's_charge": 1.92, "centre's_neighbours": [{"atoms": "Si2–N5", "group": "NH(Si), which leaves", "length_ang": 1.704, "bond_order": 0.79, "charge": -1.2, "hydrogen_bonds_accepted": 0}, {"atoms": "Si2–O1", "group": "OH", "length_ang": 1.626, "bond_order": 0.78, "charge": -0.94, "hydrogen_bonds_accepted": 0, "angle_from_the_leaving_atom": 118}, {"atoms": "Si2–O3", "group": "OH", "length_ang": 1.666, "bond_order": 0.69, "charge": -0.88, "hydrogen_bonds_accepted": 1, "angle_from_the_leaving_atom": 119}, {"atoms": "Si2–F4", "group": "F", "length_ang": 1.643, "bond_order": 0.57, "charge": -0.62, "hydrogen_bonds_accepted": 0, "angle_from_the_leaving_atom": 100}, {"atoms": "Si2–F7", "group": "F", "length_ang": 2.347, "bond_order": 0.15, "charge": -0.66, "hydrogen_bonds_accepted": 1, "angle_from_the_leaving_atom": 78}]}, {"point": "intermediate 2", "what": "an adduct", "molecules": "Si₂H₆NO₂F₂⁻ + 2 HF + 3 H₂O", "free_energy_at_25_C_kJ_per_mol": {"ωB97M-V": 10.8, "PBE0-D3(BJ)": 13.5, "r²SCAN-D4": 1.3, "LC-ωPBE-D3(BJ)": 17.3, "ωB97M-V in C-PCM": 18.7}, "energy_without_thermal_terms_by_ωB97M-V_kJ_per_mol": -68.2, "centre": "Si2", "centre's_charge": 1.9, "centre's_neighbours": [{"atoms": "Si2–N5", "group": "NH(Si), which leaves", "length_ang": 1.757, "bond_order": 0.69, "charge": -1.18, "hydrogen_bonds_accepted": 1}, {"atoms": "Si2–O1", "group": "OH", "length_ang": 1.675, "bond_order": 0.71, "charge": -0.92, "hydrogen_bonds_accepted": 0, "angle_from_the_leaving_atom": 121}, {"atoms": "Si2–O3", "group": "OH", "length_ang": 1.682, "bond_order": 0.68, "charge": -0.88, "hydrogen_bonds_accepted": 1, "angle_from_the_leaving_atom": 120}, {"atoms": "Si2–F4", "group": "F", "length_ang": 1.71, "bond_order": 0.47, "charge": -0.65, "hydrogen_bonds_accepted": 0, "angle_from_the_leaving_atom": 90}, {"atoms": "Si2–F7", "group": "F", "length_ang": 1.766, "bond_order": 0.44, "charge": -0.63, "hydrogen_bonds_accepted": 1, "angle_from_the_leaving_atom": 90}]}, {"point": "saddle 4", "what": "Between the two ends of its descents, H19 moves from O11 to N5 and H22 moves from F8 to F7.", "unstable_mode_per_cm": "912i", "that_mode_mostly_changes": ["N5–H19", "O11–H19"], "free_energy_at_25_C_kJ_per_mol": {"ωB97M-V": 13.2, "PBE0-D3(BJ)": 11.5, "r²SCAN-D4": -1.3, "LC-ωPBE-D3(BJ)": 14.4, "ωB97M-V in C-PCM": 20.6}, "energy_without_thermal_terms_by_ωB97M-V_kJ_per_mol": -56.1, "centre": "Si2", "centre's_charge": 1.92, "centre's_neighbours": [{"atoms": "Si2–N5", "group": "NH(Si), which leaves", "length_ang": 1.807, "bond_order": 0.59, "charge": -1.09, "hydrogen_bonds_accepted": 1}, {"atoms": "Si2–O1", "group": "OH", "length_ang": 1.668, "bond_order": 0.71, "charge": -0.89, "hydrogen_bonds_accepted": 1, "angle_from_the_leaving_atom": 119}, {"atoms": "Si2–O3", "group": "OH", "length_ang": 1.671, "bond_order": 0.72, "charge": -0.92, "hydrogen_bonds_accepted": 0, "angle_from_the_leaving_atom": 120}, {"atoms": "Si2–F4", "group": "F", "length_ang": 1.725, "bond_order": 0.48, "charge": -0.66, "hydrogen_bonds_accepted": 0, "angle_from_the_leaving_atom": 89}, {"atoms": "Si2–F9", "group": "F", "length_ang": 1.712, "bond_order": 0.47, "charge": -0.65, "hydrogen_bonds_accepted": 0, "angle_from_the_leaving_atom": 89}], "other_changing_bonds": [{"atoms": "N5–H19", "length_ang": 1.337, "bond_order": 0.39}, {"atoms": "F7–H22", "length_ang": 1.195, "bond_order": 0.36}, {"atoms": "F8–H22", "length_ang": 1.094, "bond_order": 0.46}, {"atoms": "O11–H19", "length_ang": 1.188, "bond_order": 0.45}]}, "intermediate 1", "saddle 2", "the products' complex"], "barrier_at_25_C_kJ_per_mol": {"ωB97M-V": 45.1, "PBE0-D3(BJ)": 46.2, "r²SCAN-D4": 35.2, "LC-ωPBE-D3(BJ)": 50.0, "ωB97M-V in C-PCM": 55.6}}, "net_reaction": {"about": "That bond's reaction with the neutral reagent, between separate molecules in the continuum with no explicit water, each at 1 mol/L but for water, which is pure. Against eight measured equilibria, ωB97M-V's net reactions are 28 kJ/mol (109%) too favourable for the four in which HF replaces a borate's OH, and 6 (47%) off on average for the rest. Against the NBS tables (Wagman et al., J. Phys. Chem. Ref. Data 11, Suppl. 2, 1982), ωB97M-V in SMD hydrates a lone HF 14 kJ/mol (43%) too weakly, and a water 4 kJ/mol (16%) too strongly, which by itself makes the side with HF too high.", "smiles": "F + O[Si](O)(F)N[SiH3] >> N[SiH3] + O[Si](O)(F)F", "free_energy_at_25_C_kJ_per_mol": {"ωB97M-V": -64.5, "PBE0-D3(BJ)": -61.2, "r²SCAN-D4": -70.2, "LC-ωPBE-D3(BJ)": -59.4, "CCSD(T)": -65.1, "ωB97M-V in C-PCM": -66.2}, "energy_without_thermal_terms_by_ωB97M-V_kJ_per_mol": -56.2}, "other_saddles_or_held_points": {"about": "These are the structures' own B3LYP-D4 energies, with no thermal terms, above the reactants' complex. None is on the paths above.", "list": [{"between": ["intermediate 2", "an adduct"], "is_a_saddle": true, "energy_kJ_per_mol": 17.1, "changing_bonds_ang": ["O–H 1.18", "F–H 1.18", "F–H 1.11", "O–H 1.23"]}, {"between": ["the reactants' complex", "an adduct"], "is_a_saddle": true, "energy_kJ_per_mol": 62.0, "changing_bonds_ang": ["Si–F 2.21", "F–H 1.07", "F–H 1.23", "F–H 1.32", "O–H 1.08"]}]}, "starts_in_the_search": 8571, "series": ["Si–NHSiH₃, with OH or F on the centre, in which what changes is the number of F groups on the centre", "Si(OH)₂F–NHSiH₃ with each etchant"], "structures_ang": {"the separate cluster": ["O 1.959 0.740 -1.423", "Si 1.057 0.473 -0.090", "O 0.198 1.749 0.450", "F 2.207 0.160 1.001", "N -0.049 -0.793 -0.254", "Si -1.603 -1.010 0.503", "H 1.513 0.942 -2.260", "H 0.645 2.540 0.787", "H 0.229 -1.545 -0.888", "H -1.541 -0.565 1.915", "H -2.675 -0.238 -0.178", "H -1.939 -2.452 0.436"], "the reactants' complex": ["O 0.991 -2.854 0.381", "Si 0.037 -2.166 -0.748", "O 0.809 -1.500 -2.012", "F -0.695 -3.451 -1.410", "N -1.079 -1.095 -0.053", "Si -1.916 -1.198 1.460", "F 2.068 -1.080 1.969", "F 2.093 0.735 -1.683", "F 0.668 2.283 -2.665", "O 2.000 1.007 0.894", "O -0.274 2.329 1.249", "O -1.499 1.696 -1.119", "H 1.425 -2.233 1.023", "H 1.320 -0.656 -1.887", "H -1.268 -0.235 -0.584", "H -1.362 -0.273 2.485", "H -1.802 -2.586 1.967", "H -3.349 -0.850 1.280", "H 2.061 0.892 -0.096", "H 1.325 1.602 -2.236", "H 2.023 -0.068 1.447", "H 1.131 1.480 1.066", "H -0.791 1.970 1.986", "H -0.801 2.126 0.436", "H -2.305 2.164 -1.386", "H -0.810 1.963 -1.766"], "saddle 1": ["O 0.542 1.255 2.884", "Si 0.040 1.387 1.328", "O 1.018 2.106 0.253", "F -1.057 2.583 1.593", "N -1.074 0.186 0.693", "Si -2.752 0.096 1.269", "F 1.474 -0.389 1.135", "F -1.292 0.461 -1.790", "F 3.772 0.176 1.271", "O 1.762 -1.757 -1.160", "O -0.817 -2.283 -2.133", "O 1.566 0.848 -2.066", "H 1.199 0.556 3.026", "H 1.318 1.609 -0.555", "H 1.602 -1.369 -0.269", "H -3.530 1.179 0.632", "H -2.827 0.221 2.743", "H -3.270 -1.225 0.847", "H -1.188 0.382 -0.758", "H 2.799 -0.055 1.211", "H 0.876 -2.035 -1.482", "H -0.629 -0.738 0.704", "H -1.082 -1.343 -2.177", "H -0.824 -2.589 -3.053", "H 0.624 0.833 -2.316", "H 1.749 -0.095 -1.831"], "intermediate 1": ["O 0.037 -0.541 -0.979", "Si -1.064 0.682 -0.819", "O -2.545 0.695 -1.574", "F -0.344 1.670 -1.988", "N -1.919 -0.401 0.581", "Si -2.098 -2.164 0.255", "F 2.014 -0.402 -2.682", "F -0.791 1.812 0.339", "F 3.293 1.360 -1.992", "O -0.265 -0.375 2.985", "O 2.853 1.774 0.606", "O 1.784 -0.708 1.222", "H 0.741 -0.447 -1.674", "H -2.562 1.187 -2.408", "H -2.834 0.019 0.784", "H -2.390 -2.369 -1.176", "H -3.231 -2.648 1.077", "H -0.849 -2.828 0.671", "H -0.196 0.500 3.395", "H 2.666 0.488 -2.344", "H -1.376 -0.296 1.464", "H 0.551 -0.464 2.427", "H 2.124 2.409 0.674", "H 3.012 1.672 -0.364", "H 2.207 0.171 1.067", "H 1.180 -0.798 0.454"], "saddle 2": ["O 1.548 0.724 -1.344", "Si 1.509 -0.775 -0.754", "O 0.139 -1.426 -0.183", "F 2.820 -1.231 0.061", "N 1.307 0.528 1.520", "Si 1.559 -0.456 2.941", "F 1.789 -1.635 -2.116", "F -2.590 0.187 -2.535", "F -2.417 1.617 -0.746", "O -1.636 -2.253 -1.939", "O -0.009 2.676 -0.463", "O -1.878 -0.111 1.301", "H 0.997 1.464 -0.957", "H -0.489 -1.815 -0.867", "H 1.993 1.277 1.407", "H 3.006 -0.756 3.033", "H 1.135 0.207 4.204", "H 0.784 -1.711 2.806", "H -2.509 0.865 -1.699", "H -0.929 2.331 -0.588", "H -1.254 -2.639 -2.743", "H -2.011 -1.384 -2.221", "H 0.059 3.442 -1.052", "H 0.379 0.948 1.450", "H -2.137 0.546 0.621", "H -1.167 -0.619 0.860"], "the products' complex": ["O 1.168 1.680 -0.791", "Si 0.385 1.374 -2.154", "O 0.150 -0.163 -2.535", "F -1.014 2.172 -2.115", "N -0.483 -1.144 1.155", "Si -1.363 0.179 2.040", "F 1.981 -0.195 0.661", "F 1.164 2.063 -3.375", "F -1.509 -1.455 -1.261", "O -3.403 0.410 -1.183", "O 2.620 0.452 3.155", "O 2.362 -1.810 -1.468", "H 1.519 0.932 -0.198", "H -0.550 -0.728 -2.022", "H 0.521 -0.864 0.978", "H -1.283 1.363 1.168", "H -0.644 0.372 3.315", "H -2.746 -0.290 2.243", "H -2.904 1.203 -1.429", "H 2.315 -1.285 -0.637", "H -0.468 -2.031 1.673", "H -2.730 -0.314 -1.218", "H 2.383 0.217 2.225", "H -0.913 -1.338 0.200", "H 1.673 -1.398 -2.020", "H 1.769 0.599 3.594"], "saddle 3": ["O 0.129 1.715 0.311", "Si 0.777 1.036 -1.017", "O 1.365 -0.510 -0.815", "F 2.225 1.813 -1.050", "N 0.160 1.484 -2.541", "Si -1.345 1.130 -3.324", "F -1.166 -0.274 -1.141", "F -0.030 -3.045 1.513", "F -1.153 0.620 2.317", "O 1.151 0.097 3.398", "O -1.778 -1.302 0.970", "O 1.848 -1.615 1.578", "H -0.402 1.243 1.002", "H 0.677 -1.162 -1.029", "H 0.779 2.096 -3.074", "H -1.503 -0.268 -3.795", "H -2.550 1.541 -2.566", "H -1.318 1.974 -4.556", "H 0.968 -2.328 1.562", "H -1.553 -0.510 1.620", "H 1.677 0.912 3.392", "H 0.254 0.355 3.043", "H -1.542 -0.905 0.024", "H -1.109 -2.039 1.171", "H 1.644 -0.926 2.299", "H 1.795 -1.132 0.707"], "intermediate 2": ["O -1.023 2.226 -2.177", "Si -0.323 1.113 -1.139", "O 0.059 -0.408 -1.747", "F 1.230 1.660 -1.602", "N 0.038 1.520 0.531", "Si 1.224 2.711 0.989", "F -1.922 0.550 -0.645", "F -0.530 -2.233 2.361", "F -1.564 -2.766 -1.528", "O 1.210 -0.823 1.602", "O -2.411 -1.816 0.514", "O 2.261 -1.635 -0.730", "H -1.990 2.202 -2.174", "H -0.622 -1.102 -1.695", "H -0.776 1.497 1.146", "H 2.605 2.184 0.871", "H 1.138 3.975 0.213", "H 0.975 3.038 2.418", "H 0.274 -1.600 2.013", "H -1.941 -2.421 -0.636", "H 1.664 -1.226 0.809", "H 0.781 0.004 1.241", "H -1.755 -1.980 1.235", "H -2.301 -0.870 0.267", "H 1.501 -1.217 -1.210", "H 2.197 -2.582 -0.927"], "saddle 4": ["O 1.164 1.193 0.670", "Si 0.855 -0.245 1.458", "O 1.858 -0.819 2.665", "F -0.168 0.536 2.606", "N -0.558 -1.238 0.926", "Si -0.299 -2.848 0.225", "F -2.233 2.469 0.030", "F -0.376 3.372 1.019", "F 1.813 -1.063 0.298", "O 1.867 1.277 -1.928", "O -1.856 0.085 -0.788", "O -0.360 0.142 -2.946", "H 1.940 2.213 -2.168", "H 1.591 -0.538 3.552", "H -1.262 -1.271 1.670", "H -1.602 -3.551 0.314", "H 0.715 -3.627 0.970", "H 0.081 -2.716 -1.197", "H -1.227 -0.516 0.020", "H 0.637 1.978 0.938", "H 1.641 1.273 -0.959", "H -1.272 2.954 0.549", "H -1.304 0.126 -1.632", "H -2.000 1.031 -0.470", "H 0.492 0.550 -2.631", "H -0.133 -0.768 -3.190"]}, "run_times": ["search by a learned potential (OrbMol-v2) plus a model of solvation (26 atoms): 612 s on 32 vCPUs (Intel Xeon).", "convergence of saddles, with the descents to their ends, by B3LYP-D4 in C-PCM water, in PySCF, 6 runs (26 atoms): 521 to 1,148 s each on 8 vCPUs (AMD EPYC, Intel Xeon).", "relaxation of the lowest candidates by B3LYP-D4 in C-PCM water, in PySCF, 5 runs (26 atoms): 246 to 735 s each on 8 vCPUs (AMD EPYC, Intel Xeon).", "vibrations by B3LYP-D4 in C-PCM water, in PySCF, 8 runs (26 atoms): 783 to 1,441 s each on 16 vCPUs (AMD EPYC, Intel Xeon).", "def2-TZVPD single points in PySCF, in four functionals in SMD water, and in ωB97M-V also in C-PCM and a vacuum, 15 runs (2 to 26 atoms): 11 to 1,392 s each on 4 vCPUs (AMD EPYC).", "search by a learned potential (OrbMol-v2) plus a model of solvation, 2 runs (12 to 14 atoms): 90 to 416 s each on 16 vCPUs (AMD EPYC).", "relaxation of the lowest candidates by B3LYP-D4 in C-PCM water, in PySCF, 5 runs (2 to 14 atoms): 12 to 185 s each on 4 vCPUs (AMD EPYC).", "vibrations by B3LYP-D4 in C-PCM water, in PySCF, 5 runs (2 to 14 atoms): 7 to 370 s each on 4 vCPUs (AMD EPYC).", "search by a learned potential (OrbMol-v2) plus a model of solvation, 3 runs (2 to 7 atoms): 11 to 118 s each on 4 vCPUs (AMD EPYC)."]}